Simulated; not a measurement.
{"formula": "CdBeSe2", "space_group": "Pmn2_1", "property": "piezoelectric response", "method": {"name": "r²SCAN, from the Berry phases and stresses of strained cells, the Born charges and the vibrations at Γ, at 0 K", "program": "dft", "known_error": "In our tests of r²SCAN on three crystals like wurtzite, d₃₃ was 2 to 20% from the measured one, and a soft crystal's coefficients, or those whose electrons' and atoms' parts largely cancel, can be much further off."}, "notes": ["The coefficients are the independent ones of one domain, in Voigt's notation, with x along a and y in the plane of a and b. e is for a held strain, and d for a free crystal. Both change sign in the inverted crystal.", "The remaining notes are on the crystal's structure and ground state.", "The gap in r²SCAN is typically 20 to 30% too narrow, by our tests."], "values": {"largest_longitudinal_e_C_per_m2": 0.11, "largest_longitudinal_d_pC_per_N": 1.7, "largest_shear_d_pC_per_N": 3.3, "size_of_hydrostatic_d_pC_per_N": 0.9, "largest_longitudinal_g_mV_m_per_N": 21.1, "largest_thickness_coupling_k2_percent": 0.2, "largest_shear_thickness_coupling_k2_percent": 0.5, "largest_clamped_film_e31f_C_per_m2": 0.17, "largest_harvesting_figure_GPa": 0.33, "e_C_per_m2": {"e15": 0.01, "e24": 0.13, "e31": -0.04, "e32": -0.02, "e33": -0.11}, "d_pC_per_N": {"d15": 0.4, "d24": 3.3, "d31": 0.2, "d32": 0.6, "d33": -1.7}, "elastic_constants_GPa": {"C11": 92.6, "C12": 28.3, "C13": 41.9, "C22": 123, "C23": 55.7, "C33": 87.3, "C44": 38.9, "C55": 35.4, "C66": 17.2}}, "structure": {"cell": {"a": 3.918, "b": 8.101, "c": 5.614}, "sites": [["Cd", "2a", 0, 0.1479, 0], ["Be", "2a", 0, 0.6087, 0.001], ["Se", "2a", 0, 0.4086, 0.2799], ["Se", "2a", 0, 0.8492, 0.1897]], "relaxed_in": "r²SCAN", "starting_structure": "a calculated one from the Alexandria database"}, "ground_state": {"method": "r²SCAN", "program": "dft", "energy_above_hull_meV_per_atom": 57, "magnetic_order": "none"}, "notes_on_the_results": {"notes": ["The longitudinal e is largest in size along c, at −0.11 C/m². Of that, +0.05 comes from the electrons with the atoms held, and −0.16 from the atoms' shifts, to which the vibration at 199 cm⁻¹ (76% Se and 24% Cd, by kinetic energy) gives −0.12.", "A plate's most nearly longitudinal thickness vibration has a coupling k² of up to 0.2%, with the plate's normal along c. Along it, the static permittivity with the cell held is 9.0, and the stiffness against stretching is 87 GPa. A shear thickness vibration's k² is up to 0.5%, with the normal along b. Its motion is along (x, y, z) = (0.00, 0.00, 1.00), with an e of 0.13 C/m² in size and a stiffness at zero field of 38.9 GPa. The static permittivity along that normal is 9.7.", "In a film that its substrate holds in the plane, the transverse coefficient e₃₁,f, which is the charge on its faces for a stretch in the plane, is up to 0.17 C/m² in size, with the film's normal along (x, y, z) = (0.00, 0.77, 0.63). With that normal, e₃₁,f is −0.17 C/m² for a stretch along (x, y, z) = (0.00, −0.63, 0.77), against −0.04 for one across that. Of the −0.17, +0.57 comes from the electrons with the atoms held, and −0.74 from the atoms' shifts. The harvesting figure e₃₁,f²/ε is up to 0.33 GPa, with the normal along (x, y, z) = (0.00, 0.77, 0.64), where the film's relative permittivity is 9.4.", "In size, the largest longitudinal d is 1.7 pC/N, along c. The largest voltage coefficient g of a plate with electrodes on its faces, which is d over the free crystal's permittivity, both along its normal, is 21.1 mV m/N, along c. The largest shear coefficient of any cut is 3.3 pC/N in size, with the field along b, and the shear in a plane that contains the field. The hydrostatic coefficient, which is the polarisation that an equal pressure on all sides gives, is 0.9 pC/N in size. For a field along the polar axis, in whichever sense gives the larger result, the least of the three principal strain coefficients is −0.6 pC/N. That is no further from zero than its error of 0.8 pC/N, so its sign isn't settled."]}, "run_times": {"this_property": ["r²SCAN DFPT Γ-point phonons, permittivity and Born charges with their ground state (8 atoms, 96 k-points, further k-points of its own for the field's response): 57 s on 16 vCPUs (Intel Xeon).", "r²SCAN single point with Berry-phase polarisation, 7 runs (8 atoms, 216 k-points): 28 to 36 s each on 4 vCPUs (Intel Xeon), summing to 3.8 min.", "Together these used 31 vCPU-minutes."]}}